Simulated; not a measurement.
{"formula": "Ca2LaPd", "space_group": "Pnma", "property": "magnetic ground state among collinear orders", "method": {"name": "r²SCAN", "program": "dft", "known_error": "On metals with no moment on V to Ni or in an f shell in our tests, it told rightly whether a magnet has a net moment or is an antiferromagnet in 4 of 7, gave moments to 7 of 18 that have no magnetic order, and made weak magnets' moments several times too large. Its competing phases and elements may have used any of our builds. Put on one zero, their energies agreed within 0.13 meV per atom in nine of ten, but about one magnetic run in fifty ended in another state."}, "notes": ["The moments are spins alone, and a site's is that within a sphere whose radius is about 0.4 of its atom's shortest bond.", "The polarisation is averaged over about 0.1 eV."], "caution": "Some of these results are doubtful; see the notes after them.", "values": {"magnetic_order": "ferromagnetic", "kind_of_order_is_decided_in_this_method": false, "net_moment_μB_per_formula_unit": 0.61, "magnetisation_T": 0.055, "site_moments_μB": {"La": 0.1}, "spin_polarisation_at_fermi_level_percent": 12, "list_of_orders": [{"order": "parallel spins", "energy_meV_per_magnetic_atom": 0}, {"order": "no moments", "energy_meV_per_magnetic_atom": 13.4}]}, "structure": {"cell": {"a": 7.609, "b": 10.207, "c": 6.635}, "sites": [["Ca", "8d", 0.1734, 0.0679, 0.1659], ["La", "4c", 0.0422, 0.25, 0.6434], ["Pd", "4c", 0.3777, 0.25, 0.4553]], "relaxed_in": "r²SCAN", "starting_structure": "a calculated one from the Alexandria database"}, "ground_state": {"method": "r²SCAN", "program": "dft", "energy_above_hull_meV_per_atom": 36}, "notes_on_the_results": {"notes": ["By their coarse meshes of k-points, the list's energies can be several meV off.", "The magnetic order is undecided, since a rougher run with opposed spins, which are slight within the atomic spheres, ended near or below parallel spins and wasn't followed up. The values are for the lowest of the other states. DFT often gives a metal weak moments that the real one lacks, so this one's may not be real.", "No state is clearly lower than this one, of those found from eight collinear starts. The list's distances and energies, per La, are from rougher runs with fewer k-points, on the structure relaxed from parallel spins. With the full k-points, and relaxed only where that promised a gain, the best other state lies 11.5 meV per La higher. Most of the moment lies outside the spheres of the atoms that count as magnetic, so these energies aren't couplings between those atoms' spins. One rougher run, whose opposed spins are slight within the atomic spheres, ended 1.0 meV per La above parallel spins, and isn't counted among the other states. So parallel spins may lead by less or not at all."]}}